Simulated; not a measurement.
{"formula": "Sc4InN3", "space_group": "P6_3/mmc", "property": "plasma frequency and Fermi velocity", "method": {"name": "r²SCAN", "program": "The DFT code and BoltzTraP2 26.3.1", "known_error": "In our tests on 28 metals, its plasma frequencies missed the measured ones by 13% in the median and were mostly too high, most of all in the magnets Fe and FeSn, at 1.7 and 2.6 times the measured."}, "notes": ["BoltzTraP2 interpolated the bands from 1450 irreducible k-points. The sums over the Fermi surface are at 300 K, without spin–orbit coupling. The plasma frequency is Drude's, unscreened. All electrons are taken to have one mean free path λ, which isn't calculated. Correlations that make electrons heavier are left out."], "values": {"plasma_frequency_eV": 3.85, "rms_fermi_velocity_1e5_m_per_s": 5.87, "resistivity_times_mean_free_path_1e-16_ohm_m2": 20.2, "lowest_plasma_frequency_eV": 0.98, "highest_plasma_frequency_eV": 4.67, "resistivity_times_mean_free_path_along_best_axis_1e-16_ohm_m2": 13.8, "resistivity_times_mean_free_path_along_worst_axis_1e-16_ohm_m2": 263}, "structure": {"cell": {"a": 3.224, "c": 25.209}, "sites": [["Sc", "4e", 0, 0, 0.1492], ["Sc", "4f", "1/3", "2/3", 0.0497], ["In", "2c", "1/3", "2/3", 0.25], ["N", "2a", 0, 0, 0], ["N", "4f", "1/3", "2/3", 0.605]], "relaxed_in": "r²SCAN", "starting_structure": "a calculated one from the Open Quantum Materials Database"}, "ground_state": {"method": "r²SCAN", "program": "dft", "energy_above_hull_meV_per_atom": 0, "magnetic_order": "none"}, "notes_on_the_results": {"notes": ["The plasma frequency is 4.67 eV in the ab plane and 0.98 along c, with a root mean square of 3.85. On their own k-mesh, these sums have 0.23 states per eV and atom at the Fermi level.", "The resistivity times λ is 13.8 × 10⁻¹⁶ Ω m² in the ab plane and 263 along c, with a harmonic mean of 20.2."]}, "run_times": {"this_property": ["r²SCAN single point with band energies, 9 runs (16 atoms, 288 k-points): from 10 s (bands at 48 k-points) to 56 s (bands at 1,450 k-points) on 16 vCPUs (AMD EPYC), summing to 3.5 min.", "BoltzTraP2, band interpolation and Boltzmann transport, 5 runs (16 atoms): from 6 s (4 bands, 48 irreducible k-points) to 25 s (5 bands, 1,450 irreducible k-points) on 4 vCPUs (AMD EPYC), summing to 57 s.", "Together these used 59 vCPU-minutes."]}}